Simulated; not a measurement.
{"guest": "Ni", "face": "Ti(0001)", "about": "Ni in place of Ti, from the face inwards. That bears on whether it gathers at the face of a growing film of Ti, or is buried in it.", "method": "Plane-wave PAW DFT in VASP 6.6.1, with its usual datasets at 450 eV. rev-vdW-DF2 made the structures, from the proposals of the learned potential PET-MAD. RPBE, BEEF-vdW and r²SCAN+rVV10 are single points on those, with all lengths scaled to each one's own lattice. The face is an ideal one, in a small cell with no other defect, and energies are electronic unless they say otherwise. The slab is Ti42, 11.5 Å thick with its lowest 14 atoms held, in a cell of 0.51 nm² by 25 Å. Its k-mesh is 3×3 for structures and 5×5 for energies, which are extrapolated from a Gaussian smearing of 0.2 eV, and have a dipole correction. The slab's runs have no spin, and each state was tested for a magnet from one start in rev-vdW-DF2. Against rev-vdW-DF2's, lengths are +1.8% in RPBE, +0.7% in BEEF-vdW, +0.6% in r²SCAN+rVV10. The guest is counted from ferromagnetic solid Ni, and the atom that it replaces from solid Ti.", "search": "One Ti atom was replaced in each of 3 of its planes. At each site, PET-MAD relaxed 32 starts up to 1.5 Å off the site, and DFT the lowest one or two that stayed within 2.4 Å of it and left the other atoms on theirs. Any structure in which whole planes of the film had slid was set aside, even if lower, since these values are for the unfaulted film. The guest may be lower between the atoms, on top of the face, or where a neighbour has filled the site, none of which is sought here, and nor is any barrier.", "known_errors": ["Our check against measurements, mostly quoted ones, had only lone atoms in pure metals, with no halogen and only two on a lattice site. It added the interstitials' zero-point energies. For the deepest H's energy against the enthalpy of solution in the bulk, in 14 cases (H), rev-vdW-DF2 was off by a mean 0.11 eV (24% of their mean size), and by 21% in the changes between them, which met our mark. The first figure is 42% in RPBE, 52% in BEEF-vdW and 23% in r²SCAN+rVV10. For the face's state against the deepest, beside the enthalpy of segregation, in 15 cases (C, S, Si and H), rev-vdW-DF2 was off by a mean 0.29 eV (23% of their mean size), and by 56% in the changes between them, which missed our mark. The first figure is 25% in RPBE, 25% in BEEF-vdW and 30% in r²SCAN+rVV10. Those on a lattice site were off by 0.70 eV (50%) and 0.75 eV (79%), against measurements that we had marked beforehand as weak.", "In random samples, the differences between a case's states and tops moved by a mean 0.01 eV (1% of their mean size) and at most 0.10 eV, in 174 cases, with two more k-points each way in rev-vdW-DF2. Lone atoms' formation energies then moved by a mean 0.01 eV (1% of their mean size) and at most 0.14 eV, in 171 cases. The Bader charges' grid wasn't tested.", "Our DFT code, a second code with its own datasets, differed on the energies between states and tops by a mean 0.02 eV (1% of their mean size) and at most 0.14 eV, in 122 cases, and in r²SCAN+rVV10 by a mean 0.02 eV (1% of their mean size) and at most 0.15 eV, in 122 cases. It didn't repeat the formation energies.", "On lattice sites, a larger slab moved those differences in rev-vdW-DF2 by a mean 0.11 eV (13% of their mean size) and at most 0.53 eV, in 18 cases, and the formation energies by a mean 0.09 eV (5% of their mean size) and at most 0.59 eV, in 20 cases.", "Between the atoms, a larger slab moved those differences in rev-vdW-DF2 by a mean 0.08 eV (4% of their mean size) and at most 0.37 eV, in 9 cases, and the formation energies by a mean 0.05 eV (4% of their mean size) and at most 0.20 eV, in 9 cases.", "With three times the starts, on the same potential, 1 of 119 states and 1 of 15 tops were new or over 0.05 eV lower."], "sites": [{"site_under_the_outermost_atoms_Å": 0.0, "the_guest_lies": "in the site", "formation_energy_eV": {"rev-vdW-DF2": -0.62, "RPBE": -0.65, "BEEF-vdW": -0.68, "r²SCAN+rVV10": -0.58, "range": "0.10 eV, 16% of their mean size", "signs": "agree"}, "energy_over_that_at_4.5_Å_eV": {"rev-vdW-DF2": -0.35, "RPBE": -0.5, "BEEF-vdW": -0.48, "r²SCAN+rVV10": -0.54, "range": "0.19 eV, 41% of their mean size", "signs": "agree"}, "in_rev-vdW-DF2": {"move_off_the_site_Å": 0.56, "height_over_the_clean_face's_outermost_atoms_Å": -0.3, "nearest_neighbours_Å": {"Ti": [2.45, 2.45, 2.61, 2.61, 2.76, 2.96, 2.98]}, "bader_charge_e": -1.38, "largest_move_of_a_film_atom_Å": 0.11, "it_and_its_neighbours_Å": "Ni 0.00 0.00 -0.30; Ti 1.52 0.12 -2.21; Ti -1.27 -0.84 -2.22; Ti -0.68 -2.49 0.05; Ti 2.09 -1.53 0.05; Ti -0.67 1.98 -2.09; Ti -2.91 -0.52 -0.07; Ti 2.63 1.39 -0.05"}}, {"site_under_the_outermost_atoms_Å": 2.2, "the_guest_lies": "in the site", "formation_energy_eV": {"rev-vdW-DF2": -0.27, "RPBE": -0.16, "BEEF-vdW": -0.19, "r²SCAN+rVV10": -0.15, "range": "0.12 eV, 62% of their mean size", "signs": "agree"}, "energy_over_that_at_4.5_Å_eV": {"rev-vdW-DF2": 0.0, "RPBE": 0.0, "BEEF-vdW": 0.01, "r²SCAN+rVV10": -0.1, "range": "0.11 eV, of values near zero", "signs": "too near zero to tell"}, "in_rev-vdW-DF2": {"move_off_the_site_Å": 0.2, "height_over_the_clean_face's_outermost_atoms_Å": -2.36, "nearest_neighbours_Å": {"Ti": [2.46, 2.49, 2.59, 2.63, 2.64, 2.66, 2.74, 2.96, 2.97]}, "bader_charge_e": -1.62, "largest_move_of_a_film_atom_Å": 0.51, "it_and_its_neighbours_Å": "Ni 0.00 0.00 -2.36; Ti -1.50 0.11 -0.42; Ti 1.09 1.01 -0.36; Ti 2.00 -1.63 -2.12; Ti 1.01 1.26 -4.44; Ti -1.62 0.35 -4.43; Ti -0.65 -2.58 -2.17; Ti 0.50 -1.54 -4.57; Ti 0.49 2.91 -2.21; Ti -2.15 2.05 -2.24"}}, {"site_under_the_outermost_atoms_Å": 4.5, "the_guest_lies": "in the site", "formation_energy_eV": {"rev-vdW-DF2": -0.27, "RPBE": -0.16, "BEEF-vdW": -0.2, "r²SCAN+rVV10": -0.05, "range": "0.22 eV, 129% of their mean size", "signs": "agree"}, "in_rev-vdW-DF2": {"move_off_the_site_Å": 0.03, "height_over_the_clean_face's_outermost_atoms_Å": -4.55, "nearest_neighbours_Å": {"Ti": [2.72, 2.73, 2.74, 2.75, 2.76, 2.76, 2.83, 2.84, 2.84, 2.97, 2.97, 2.98]}, "bader_charge_e": -1.55, "largest_move_of_a_film_atom_Å": 0.28, "it_and_its_neighbours_Å": "Ni 0.00 0.00 -4.55; Ti 1.53 -0.46 -2.35; Ti -1.17 -1.09 -2.34; Ti -0.36 1.57 -2.33; Ti -0.52 1.52 -6.78; Ti 1.58 -0.32 -6.78; Ti -1.06 -1.22 -6.79; Ti -2.20 1.78 -4.56; Ti -0.43 -2.80 -4.57; Ti 2.65 1.02 -4.57; Ti 0.63 2.91 -4.60; Ti -2.83 -0.92 -4.60; Ti 2.21 -2.00 -4.60"}}], "doubts": ["Some of these results are doubtful; see the notes after them."], "notes_on_the_results": {"doubts": ["The clean slab is 0.02 eV lower with spin in rev-vdW-DF2, with a moment of 5.1 μB. Every method's energy includes that gain, and the structure wasn't relaxed with it."]}, "run_times": ["rev-vdW-DF2 single points on a crystal at several volumes in VASP, 2 runs (1 to 2 atoms): 356 to 539 s each on 16 vCPUs (AMD EPYC).", "RPBE single points on a crystal at several volumes in VASP, 2 runs (1 to 2 atoms): 41 to 63 s each on 16 vCPUs (AMD EPYC).", "BEEF-vdW single points on a crystal at several volumes in VASP, 2 runs (1 to 2 atoms): 380 to 542 s each on 16 vCPUs (AMD EPYC).", "r²SCAN+rVV10 single points on a crystal at several volumes in VASP, 2 runs (1 to 2 atoms): 106 to 160 s each on 16 vCPUs (AMD EPYC).", "a search with the learned potential PET-MAD, 4 runs (42 atoms): 29 to 49 s each on 16 vCPUs (AMD EPYC).", "rev-vdW-DF2 relaxation of a slab in VASP, with the learned potential PET-MAD choosing the steps, 6 runs (42 atoms): 1,529 to 3,538 s each on 16 vCPUs (AMD EPYC).", "rev-vdW-DF2 single point on a slab in VASP, with Bader's charges by critic2, 4 runs (42 atoms): 3,262 to 4,189 s each on 16 vCPUs (AMD EPYC).", "RPBE, BEEF-vdW and r²SCAN+rVV10 single points on a slab in VASP, 4 runs (42 atoms): 7,223 to 26,672 s each on 16 vCPUs (AMD EPYC).", "rev-vdW-DF2 test for spin in VASP, 4 runs (42 atoms): 7,300 to 10,992 s each on 16 vCPUs (AMD EPYC, Intel Xeon)."]}